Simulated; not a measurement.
{"formula": "Er3Al5O12", "space_group": "Ia-3d", "property": "sound speeds, the Debye temperature, and rough estimates of the thermal conductivity", "method": {"name": "Christoffel's equation for sound, starting from the crystal as relaxed in r²SCAN+D4", "program": "dft", "run_in": "r²SCAN+D4", "by_quantity": ["Debye temperature, longitudinal speed of sound, transverse speed of sound: r²SCAN+D4, from the elastic constants"], "in_general": "The elastic constants, from strained cells in the ground state's own method, give the speeds and the Debye temperature. Cahill's model gives the conductivity of a glass, and Slack's formula a rough one for the crystal, with no scattering calculated and the anharmonicity guessed from Poisson's ratio. In our test on 51 measured crystals, with r²SCAN's elastic constants, Slack's was typically off by a factor of 2.6, either way. The ground state's own program gives the stresses. Our own scripts fit the elastic constants to them, and apply the published formulas.", "caveats": ["Our PAW files hold the 4f electrons of Er in the core, as those of a trivalent ion, so its 4f moments and levels are left out unless a method treats that shell by name."]}, "structure": {"cell": {"a": 11.905}, "sites": [["Er", "24c", 0.125, 0, 0.25], ["Al", "16a", 0, 0, 0], ["Al", "24d", 0.375, 0, 0.25], ["O", "96h", 0.0301, 0.0519, 0.6493]], "relaxed_in": "r²SCAN+D4", "starting_structure": "a measured one from the Crystallography Open Database"}, "values": {"longitudinal_sound_speed_of_a_polycrystal_in_km/s": 7.38, "shear_sound_speed_of_a_polycrystal_in_km/s": 4.26, "Debye_mean_of_the_sound_speeds_in_km/s": 4.73, "highest_sound_speed_in_any_direction_in_km/s": 7.4, "lowest_sound_speed_in_any_direction_in_km/s": 4.22, "acoustic_impedance_of_a_polycrystal_in_MRayl": 48.2, "Debye_temperature_from_the_elastic_constants_in_K": 642, "least_lattice_thermal_conductivity_at_300_K_by_Cahill's_model_in_W/(m_K)": 1.42, "lattice_thermal_conductivity_at_300_K_by_Slack's_formula_in_W/(m_K)": 6.2}, "notes_on_the_results": {"notes": ["Sound, from the elastic constants by the DFT code's r²SCAN+D4: in a polycrystal 7.38 km/s lengthwise and 4.26 in shear, from a bulk modulus of 197 GPa, a shear modulus of 119 GPa and a density of 6.52 g/cm³. Its acoustic impedance is 48.2 MRayl.", "The three waves' speeds in km/s are 7.35, 4.29 and 4.29 along a. Over all directions they range from 4.22 to 7.40.", "Debye temperature: 642 K, from a mean speed of 4.73 km/s, which is over the single crystal's directions and weights the slowest waves most.", "Cahill's model gives 1.42 W/(m K) at 300 K for the conductivity that its lattice would have as a glass, which is roughly the least that it could have.", "Slack's formula gives 6.2 W/(m K) at 300 K, for 80 atoms in the primitive cell and a Grüneisen parameter of 1.50, which is only guessed from Poisson's ratio, 0.25. No scattering of phonons was calculated.", "A scan of these strained cells with the program dftd4 found no sharp step in D4."]}, "run_times": {"this_calculation": ["r²SCAN+D4 relaxation in a fixed cell for the elastic constants, 3 runs (80 atoms, 3×3×3 k-mesh): from 15 s (1 step) to 47 s (5 steps) on 16 vCPUs, summing to 96 s.", "dftd4, D4 dispersion coefficients under strain (80 atoms): 2 s on 4 vCPUs (AMD EPYC).", "Together these used 26 vCPU-minutes."]}}